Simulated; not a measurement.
{"formula": "ZrB2", "space_group": "P6/mmm", "property": "phonon-limited electrical resistivity", "method": {"name": "Harmonic phonons and their coupling to the electrons by linear response in r²SCAN, without spin–orbit coupling, and then the Boltzmann equation, whose result our own script scales to the converged plasma energy", "program": "dft", "known_error": "In our tests it gave 0.35 to 1.6 times the measured resistivities of 37 compounds, and typically 0.85 times."}, "notes": ["The mesh of phonons stands for a supercell 13 Å wide. The electrons' smearing of 0.4 eV, with which the phonons were calculated, can hide a weak charge-density wave.", "The resistivity that is given without an axis is the inverse of the conductivity's mean over directions, the mean free path is a mean too, and the plasma energy a root mean square.", "In our tests on 20 superconductors, λ in r²SCAN was typically 1.5 times the value inferred from experiment."], "structure": {"cell": {"a": 3.168, "c": 3.551}, "sites": [["Zr", "1a", 0, 0, 0], ["B", "2d", "1/3", "2/3", 0.5]], "relaxed_in": "r²SCAN", "starting_structure": "a measured one from the Crystallography Open Database"}, "values": {"resistivity_300K_microohm_cm": 5.2, "resistivity_by_axis_300K_microohm_cm": {"a": 4.8, "c": 5.9}, "resistivity_rise_300K_percent_per_K": 0.52, "resistivity_77K_microohm_cm": 0.25, "resistivity_of_8nm_wire_along_best_of_three_axes_300K_microohm_cm": 29, "current_weighted_mean_free_path_300K_nm": 47, "drude_lifetime_300K_fs": 46, "electronic_thermal_conductivity_by_wiedemann_franz_300K_W_per_m_K": 140, "plasma_energy_eV": 4.5, "root_mean_square_fermi_speed_1e6_m_per_s": 0.95, "states_of_both_spins_at_fermi_level_per_eV_per_atom": 0.09, "electron_phonon_coupling_lambda": 0.13, "transport_electron_phonon_coupling": 0.13, "phonon_energy_below_which_half_of_the_transport_coupling_lies_meV": 35}, "measured": ["Measured: resistivity 9.2 μΩ cm (AlB2 type, 293 K).", "Measured: resistivity 9.2 μΩ cm (hexagonal).", "Measured: resistivity 9.2 μΩ cm (298 K)."], "ground_state": {"method": "r²SCAN", "program": "dft", "energy_above_hull_meV_per_atom": 0, "magnetic_order": "none"}, "notes_on_the_results": {"notes": ["In μΩ cm, the resistivity is 1207 times the transport coupling, λ_tr, over the square of the plasma energy in eV, times 0.72 for how fully 300 K excites the phonons, and times 0.95 for the rest: the current favours the states that scatter least, and the bands change within kT of the Fermi level. The rise with temperature and the value at 77 K are by Ziman's formula, which at 77 K lay 10 to 80% above the full Boltzmann equation in our tests.", "The wire is a square one along the best of three directions at right angles, whose walls scatter every electron diffusely.", "The mean free path isn't scaled to the converged plasma energy, and its convergence with the mesh for the Fermi surface wasn't checked. With an eighth of the points on the mesh for the Fermi surface, the resistivity comes out 7% lower, and changes by up to 7% along single directions, and the wire's differs by 17%. That is usually mostly the coarser mesh's own error, and no error bar. The full mesh's density of states is within 3% of the converged one. The phonons' own mesh wasn't refined."]}, "run_times": {"this_property": ["r²SCAN single point (3 atoms, 7×7×7 k-mesh): 1 s on 4 vCPUs (Intel Xeon 6975P-C).", "r²SCAN relaxation, 2 runs (3 atoms, 4 steps): 4 s (1,584 k-points) and 19 s (8,379 k-points) on 4 vCPUs (Intel Xeon 6975P-C).", "r²SCAN DFPT electron–phonon coupling with its ground state, Boltzmann resistivity and Eliashberg equations (3 atoms, 12×12×12 k-mesh, 4×4×4 q-mesh, 30×30×30 fine k- and q-mesh): 6.9 min on 16 vCPUs (AMD EPYC).", "Together these used 1.9 vCPU-hours."]}}